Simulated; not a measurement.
{"formula": "Mg17Al12", "space_group": "I-43m", "property": "electron–phonon coupling and superconductivity", "method": {"name": "Harmonic phonons and their coupling to the electrons by linear response in r²SCAN, without spin–orbit coupling, and then the isotropic Eliashberg equations, with an assumed μ* of 0.13, the conventional value (arXiv:cond-mat/9604124), which we take at the phonons' root mean square energy", "program": "dft", "known_error": "In our tests on 39 superconductors it gave 0.3 to 5.5 times the measured transition temperature, and typically 1.3 times, on 20 its λ was typically 1.5 times the value inferred from experiment, and a few metals that hardly superconduct, or don't, got transitions of up to 12 K."}, "notes": ["The mesh of phonons stands for a supercell 18 Å wide. The electrons' smearing of 0.4 eV, with which the phonons were calculated, can hide a weak charge-density wave. For the sums over the Fermi surface, the phonons and their coupling were interpolated onto a much denser mesh.", "A transition temperature of zero means that none was found down to 0.1 K."], "values": {"electron_phonon_coupling_lambda": 0.3, "lambda_by_the_element_that_moves": {"Mg": 0.17, "Al": 0.13}, "three_lowest_branches_share_of_lambda_percent": 12, "most_strongly_coupled_share_of_the_zone_that_gives_half_of_lambda_percent": 48, "superconducting_temperature_K": 0.0, "superconducting_temperature_at_other_mu_star_K": {"0.10": 0, "0.16": 0}, "superconducting_temperature_anisotropic_K": 0.0, "sommerfeld_coefficient_with_phonon_enhancement_mJ_per_K2_per_mol_of_formula_units": 29, "states_of_both_spins_at_fermi_level_per_eV_per_atom": 0.33, "plasma_energy_eV": 4.6, "root_mean_square_fermi_speed_1e6_m_per_s": 0.7, "coupling_weighted_logarithmic_mean_phonon_energy_meV": 21, "coupling_weighted_root_mean_square_phonon_energy_meV": 25, "lambda_times_mean_square_phonon_energy_meV2": 190, "phonon_energy_below_which_half_of_lambda_lies_meV": 24, "highest_phonon_energy_meV": 41}, "structure": {"cell": {"a": 10.459}, "sites": [["Mg", "2a", 0, 0, 0], ["Mg", "8c", 0.1726, 0.1726, 0.1726], ["Mg", "24g", 0.1432, 0.1432, 0.4592], ["Al", "24g", 0.0907, 0.0907, 0.7237]], "relaxed_in": "r²SCAN", "starting_structure": "a calculated one from the Materials Project"}, "ground_state": {"method": "r²SCAN", "program": "dft", "energy_above_hull_meV_per_atom": 1, "magnetic_order": "none"}, "notes_on_the_results": {"notes": ["With an eighth of the points on the mesh for the Fermi surface, λ comes out within 1%. The full mesh's density of states is within 3% of the converged one. The phonons' own mesh wasn't refined."]}, "run_times": {"this_property": ["r²SCAN single point (29 atoms, 3×3×3 k-mesh): 18 s on 4 vCPUs (Intel Xeon).", "r²SCAN single point (29 atoms, 6×6×6 k-mesh): 19 s on 16 vCPUs (Intel Xeon).", "r²SCAN relaxation (29 atoms, 4×4×4 k-mesh, 2 steps): 6 s on 16 vCPUs (AMD EPYC).", "r²SCAN DFPT electron–phonon coupling with its ground state, Boltzmann resistivity and Eliashberg equations (29 atoms, 4×4×4 k-mesh, 2×2×2 q-mesh, 10×10×10 fine k- and q-mesh): 68 min on 60 vCPUs (Intel Xeon).", "Together these used 68 vCPU-hours."]}}